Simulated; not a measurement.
{"formula": "RbLiCl2", "space_group": "Cmcm", "property": "Raman spectrum", "method": {"name": "harmonic modes at Γ, from force constants by displacements in r²SCAN+rVV10, and Born charges and Raman tensors by perturbation theory in r²SCAN, with Placzek's formula for a powder's areas at 532 nm and 300 K, off resonance", "program": "The DFT code, with our own scripts for the modes, their symmetries and their areas", "known_error": "In our tests on 40 insulators, half of 110 measured Raman lines were met within 1.4%, and nine in ten within 7%; the line of largest area was the one that is measured strongest in 8 of 10 crystals (whose spectra we took from memory), and no efficiency was set against a measured one."}, "notes": ["Strongest means of largest area. Widths aren't calculated, and a narrow line may stand taller.", "Only a few kinds of bond are examined in naming a mode's motion, so it may also stretch others.", "The remaining notes are on the crystal's structure and ground state.", "The gap of a halide in r²SCAN+rVV10 is typically 25 to 35% too narrow, by our tests."], "structure": {"cell": {"a": 4.09, "b": 14.351, "c": 7.098}, "sites": [["Rb", "4c", 0, 0.3705, 0.25], ["Li", "4c", 0, 0.1046, 0.25], ["Cl", "4a", 0, 0, 0], ["Cl", "4c", 0, 0.6907, 0.25]], "relaxed_in": "r²SCAN+rVV10", "starting_structure": "a calculated one from the Materials Project"}, "values": {"lines_allowed_by_symmetry": 9, "strongest_line_cm-1": 138, "strongest_line_percent_of_area": 49, "strongest_line_efficiency_1e-9_per_cm_per_sr": 5.1, "total_efficiency_1e-9_per_cm_per_sr": 10, "lines": [{"frequency_cm-1": 64, "symmetry": "B3g", "area_percent_of_strongest": "<1", "kinetic_energy_and_motion": "Rb 92%"}, {"frequency_cm-1": 71, "symmetry": "B1g", "area_percent_of_strongest": 28, "kinetic_energy_and_motion": "Rb 86%"}, {"frequency_cm-1": 80, "symmetry": "Ag", "area_percent_of_strongest": 18, "kinetic_energy_and_motion": "Rb 88%"}, {"frequency_cm-1": 88, "symmetry": "B3g", "area_percent_of_strongest": 20, "kinetic_energy_and_motion": "Cl 91%"}, {"frequency_cm-1": 103, "symmetry": "B1g", "area_percent_of_strongest": 13, "kinetic_energy_and_motion": "Cl 73%"}, {"frequency_cm-1": 138, "symmetry": "Ag", "area_percent_of_strongest": 100, "kinetic_energy_and_motion": "Cl 88%"}, {"frequency_cm-1": 309, "symmetry": "B1g", "area_percent_of_strongest": 14, "kinetic_energy_and_motion": "Li 85%; stretches Li–Cl"}, {"frequency_cm-1": 369, "symmetry": "B3g", "area_percent_of_strongest": 2, "kinetic_energy_and_motion": "Li 99%; stretches Li–Cl"}, {"frequency_cm-1": 392, "symmetry": "Ag", "area_percent_of_strongest": 9, "kinetic_energy_and_motion": "Li 96%; stretches Li–Cl"}], "optical_modes_by_where_symmetry_allows_them": {"Raman": "3Ag + 3B1g + 3B3g", "infrared": "4B1u + 4B2u + 3B3u", "neither Raman nor infrared": "Au"}, "mean_electronic_permittivity": 2.42}, "ground_state": {"method": "r²SCAN+rVV10", "program": "dft", "energy_above_hull_meV_per_atom": 0, "magnetic_order": "none"}, "notes_on_the_results": {"notes": ["In the vibration at 138 cm⁻¹, with the largest move of an atom taken as 0.1 Å, the first-order changes of length include +0.02 to +0.04 Å for Li–Cl (2.32 to 2.39 Å long, and changing most at 2.39) and −0.10 to +0.02 Å for Rb–Cl (3.28 to 3.66 Å long, and changing most at 3.29).", "For the three strongest lines, the sites with at least 15% of the kinetic energy are: Cl2 (88%) in the Ag line at 138 cm⁻¹; Rb (86%) in the B1g line at 71 cm⁻¹; Cl2 (91%) in the B3g line at 88 cm⁻¹. An element's sites are numbered in the structure's order.", "A separate calculation of its harmonic spectrum, by frozen waves, found no imaginary mode at its own wavevectors."]}, "run_times": {"this_property": ["r²SCAN+rVV10 finite-difference Γ-point phonons with their ground state (8 atoms, 48 k-points): 17 s on 16 vCPUs (AMD EPYC).", "r²SCAN DFPT permittivity and Born charges with their ground state (8 atoms, 48 k-points, further k-points of its own for the field's response): 15 s on 4 vCPUs (AMD EPYC).", "r²SCAN DFPT Raman tensors and χ⁽²⁾ with their ground state (8 atoms, 48 k-points, 144-point k-mesh for the density and further k-points of its own for the field's response): 35 s on 16 vCPUs (Intel Xeon).", "Together these used 15 vCPU-minutes."]}}